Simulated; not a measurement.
{"material": "amorphous La₀.₆Ta₀.₄O₁.₁₆N₀.₅ on 4H-SiC", "family": "amorphous insulators on GaN and silicon carbide", "design": {"channel": "4H-SiC", "host": "La", "guest": "Ta", "share": 0.4, "nitrogen": 0.3}, "what": "one cell of amorphous La₀.₆Ta₀.₄O₁.₁₆N₀.₅", "formula": "La21Ta14N17O41", "method": "Quenched from the melt with the learned potential PET-MAD, which also gave the vibrations, and relaxed with its cell in r²SCAN (our DFT code). The gap with vibrations is from one snapshot, so its difference from the gap at rest is noisy. A gap is at Γ. It passes over one filled level for every 20 anions, and up to as many empty ones that are spread over fewer than ten atoms. The optical permittivity is from r²SCAN in VASP.", "check_against_measurements": {"summary": "Barriers for holes were compared with 18 photoemission values from three groups, mostly of simple oxides on GaN. A change of insulator within one group's values was 0.63 eV off, against 1.03 eV for predicting no change, but among the metal oxides alone it was hardly better than predicting no change. Barriers for electrons failed the same check (1.6 eV off, no better than no change), and oxynitrides, the interface's own dipole and the other properties are unchecked.", "properties": {"barrier for holes": {"bar": "missed, with an error in a change of 0.63 eV, where 0.5 was allowed and predicting no change gives 1.03", "least_change_taken_as_resolved": "0.65 eV"}}, "failed": {"barrier for electrons": "an error in a change of 1.63 eV, against a bar of 0.50 and 1.60 for predicting no change"}}, "known_limit": "Against 12 measured cases on GaN and SiC, ten of this method's conduction edges were within about 0.8 eV, as often high as low. MgO's was about 3 eV too low, and that of an oxide of Al and Ti 1.5 eV too high. So a change in the barrier for electrons between insulators was no better than predicting none.", "caveats": ["By our own rule, a cell is partly crystallised if its cations' strongest Bragg peak is over half a perfect crystal's. Glassy ones have 0.15 to 0.4 of it, and some lie between.", "The hybrid's gaps of these glasses can miss those of real films by about 2 eV either way. Silica's is 9.9 eV against a measured 8.9 (Afanas'ev and Stesmans, 2000), and MgO's barriers on GaN are 2.3 eV for holes and 0.1 for electrons, against a measured 1.2 and 2.8 (Supardan and colleagues, 2019)."], "quench_ps": 14.1, "partly_crystallised": false, "density_g_cm3": 6.81, "optical_permittivity_zz": 4.657, "gap_ev": {"r2scan": 3.011, "hse06": 3.817, "dielectric_dependent_pbe0": 4.292, "dielectric_dependent_pbe0_with_vibrations": 4.092}, "cations": {"La": {"anions_around": 6.476, "median_bond_angstrom": 2.486}, "Ta": {"anions_around": 5.357, "median_bond_angstrom": 1.987}}, "largest_force_left_ev_angstrom": 0.035, "structure_from_learned_potential": {"lattice_angstrom": [[11.555, 0.0, 0.0], [0.0, 11.555, 0.0], [0.0, 0.0, 11.555]], "sites_fractional": [["O", 0.1386, 0.8502, 0.0287], ["La", 0.8232, 0.5462, 0.111], ["Ta", 0.2815, 0.808, 0.9444], ["O", 0.1775, 0.396, 0.7097], ["O", 0.6882, 0.1562, 0.5772], ["O", 0.9675, 0.5539, 0.9494], ["N", 0.2647, 0.1624, 0.6588], ["O", 0.3366, 0.2793, 0.1869], ["La", 0.1406, 0.5798, 0.0526], ["Ta", 0.575, 0.6314, 0.2881], ["La", 0.7961, 0.6153, 0.811], ["La", 0.7619, 0.8786, 0.0079], ["O", 0.1488, 0.4618, 0.4804], ["N", 0.7386, 0.6378, 0.3079], ["O", 0.9928, 0.6491, 0.2089], ["La", 0.6829, 0.2806, 0.9623], ["Ta", 0.5994, 0.0656, 0.206], ["La", 0.1336, 0.2917, 0.2089], ["N", 0.49, 0.7746, 0.3136], ["O", 0.4428, 0.4138, 0.0025], ["O", 0.8157, 0.2173, 0.8123], ["O", 0.8496, 0.3504, 0.0399], ["O", 0.9275, 0.9606, 0.0892], ["La", 0.037, 0.0812, 0.4782], ["O", 0.2217, 0.9241, 0.8338], ["Ta", 0.9492, 0.8547, 0.6704], ["Ta", 0.1983, 0.3024, 0.5618], ["La", 0.3456, 0.5171, 0.4251], ["O", 0.7593, 0.3893, 0.4547], ["N", 0.7454, 0.1202, 0.1504], ["Ta", 0.7404, 0.0198, 0.4499], ["N", 0.1004, 0.7645, 0.6352], ["La", 0.8383, 0.2868, 0.6019], ["La", 0.7384, 0.0422, 0.7379], ["O", 0.1029, 0.1926, 0.8824], ["La", 0.8035, 0.3041, 0.2737], ["N", 0.852, 0.1379, 0.4021], ["N", 0.9721, 0.4226, 0.2646], ["La", 0.0553, 0.5566, 0.6386], ["O", 0.8893, 0.4614, 0.702], ["O", 0.9692, 0.1821, 0.2094], ["O", 0.3327, 0.6853, 0.5508], ["O", 0.2004, 0.506, 0.2518], ["Ta", 0.242, 0.0028, 0.6789], ["Ta", 0.0547, 0.5422, 0.3293], ["O", 0.2775, 0.6546, 0.8991], ["O", 0.6049, 0.917, 0.1267], ["N", 0.8878, 0.896, 0.8183], ["O", 0.7535, 0.6895, 0.9878], ["O", 0.6703, 0.4736, 0.8988], ["Ta", 0.4671, 0.001, 0.8502], ["O", 0.6168, 0.9475, 0.5582], ["Ta", 0.4716, 0.8116, 0.1531], ["La", 0.9738, 0.351, 0.887], ["N", 0.4066, 0.955, 0.6959], ["O", 0.0335, 0.2527, 0.5899], ["O", 0.312, 0.7597, 0.1152], ["N", 0.8649, 0.9415, 0.553], ["O", 0.1565, 0.3918, 0.0035], ["O", 0.9534, 0.5937, 0.4568], ["O", 0.1914, 0.0957, 0.1333], ["La", 0.4898, 0.1354, 0.5727], ["La", 0.5179, 0.7762, 0.5861], ["O", 0.6065, 0.6768, 0.7345], ["O", 0.539, 0.1381, 0.7669], ["La", 0.749, 0.5695, 0.5071], ["La", 0.9106, 0.7807, 0.3587], ["La", 0.269, 0.2883, 0.8614], ["N", 0.3651, 0.1008, 0.9413], ["La", 0.1908, 0.8998, 0.2203], ["O", 0.6456, 0.3899, 0.1517], ["N", 0.5231, 0.1927, 0.1239], ["O", 0.8735, 0.7061, 0.6438], ["Ta", 0.4814, 0.3643, 0.1489], ["O", 0.0687, 0.9955, 0.6802], ["O", 0.0148, 0.9552, 0.3117], ["Ta", 0.883, 0.0438, 0.2268], ["N", 0.4004, 0.9857, 0.1901], ["O", 0.2351, 0.9524, 0.5128], ["N", 0.7713, 0.9327, 0.3106], ["O", 0.1757, 0.2232, 0.4151], ["N", 0.1433, 0.7372, 0.3744], ["La", 0.5217, 0.6076, 0.9214], ["N", 0.5505, 0.6655, 0.1185], ["N", 0.4411, 0.847, 0.9385], ["La", 0.0503, 0.0085, 0.9243], ["O", 0.5933, 0.0983, 0.3673], ["O", 0.4711, 0.4832, 0.2681], ["Ta", 0.2074, 0.7849, 0.5137], ["O", 0.5507, 0.5952, 0.4614], ["O", 0.6295, 0.9765, 0.8886], ["Ta", 0.3555, 0.1178, 0.1081], ["O", 0.358, 0.345, 0.5292]]}, "structure_after_r2scan": {"lattice_angstrom": [[11.787, -0.113, -0.308], [-0.113, 11.684, -0.139], [-0.308, -0.139, 11.244]], "sites_fractional": [["O", 0.1355, 0.8552, 0.0343], ["La", 0.8177, 0.5441, 0.1119], ["Ta", 0.2678, 0.8095, 0.9421], ["O", 0.1913, 0.4032, 0.7172], ["O", 0.6977, 0.1494, 0.5821], ["O", 0.9534, 0.5607, 0.955], ["N", 0.2629, 0.1697, 0.6602], ["O", 0.3229, 0.2905, 0.1258], ["La", 0.13, 0.5967, 0.061], ["Ta", 0.5726, 0.6289, 0.2849], ["La", 0.8098, 0.6253, 0.8072], ["La", 0.7531, 0.8717, 0.0205], ["O", 0.1518, 0.4719, 0.4856], ["N", 0.7345, 0.6377, 0.3067], ["O", 0.9852, 0.642, 0.2149], ["La", 0.6736, 0.288, 0.9401], ["Ta", 0.5918, 0.0602, 0.2087], ["La", 0.1317, 0.2907, 0.2022], ["N", 0.4948, 0.7719, 0.317], ["O", 0.46, 0.4048, 0.9764], ["O", 0.8163, 0.2187, 0.8124], ["O", 0.8421, 0.3492, 0.0421], ["O", 0.9215, 0.9616, 0.0872], ["La", 0.0434, 0.0905, 0.4793], ["O", 0.2183, 0.9311, 0.8373], ["Ta", 0.9565, 0.859, 0.6728], ["Ta", 0.2076, 0.3086, 0.5683], ["La", 0.3443, 0.5227, 0.4233], ["O", 0.7589, 0.383, 0.4506], ["N", 0.7365, 0.1076, 0.1496], ["Ta", 0.7473, 0.0146, 0.4525], ["N", 0.1025, 0.7698, 0.633], ["La", 0.8455, 0.2839, 0.5993], ["La", 0.7444, 0.0337, 0.7463], ["O", 0.0984, 0.2019, 0.9059], ["La", 0.8044, 0.2984, 0.2638], ["N", 0.8515, 0.1343, 0.4016], ["N", 0.9728, 0.4144, 0.2683], ["La", 0.0669, 0.5597, 0.6499], ["O", 0.8967, 0.4664, 0.6996], ["O", 0.9694, 0.1765, 0.2105], ["O", 0.338, 0.6904, 0.5549], ["O", 0.1951, 0.5062, 0.255], ["Ta", 0.2408, 0.0117, 0.6837], ["Ta", 0.0543, 0.5357, 0.3364], ["O", 0.2293, 0.6646, 0.8846], ["O", 0.5948, 0.9126, 0.1233], ["N", 0.8961, 0.8911, 0.8228], ["O", 0.7363, 0.6831, 0.9847], ["O", 0.6821, 0.4715, 0.88], ["Ta", 0.4704, 0.9861, 0.8524], ["O", 0.6241, 0.9448, 0.5662], ["Ta", 0.4652, 0.8076, 0.1511], ["La", 0.9669, 0.3551, 0.8943], ["N", 0.403, 0.9564, 0.6928], ["O", 0.0401, 0.2652, 0.5867], ["O", 0.3043, 0.7591, 0.1156], ["N", 0.8679, 0.9457, 0.5585], ["O", 0.1439, 0.4128, 0.0045], ["O", 0.9577, 0.5919, 0.4608], ["O", 0.1958, 0.0916, 0.1337], ["La", 0.5017, 0.1192, 0.5793], ["La", 0.5279, 0.7708, 0.5774], ["O", 0.6185, 0.67, 0.7254], ["O", 0.5555, 0.127, 0.781], ["La", 0.7552, 0.5629, 0.5053], ["La", 0.9203, 0.7794, 0.3674], ["La", 0.2638, 0.3007, 0.8844], ["N", 0.3747, 0.0959, 0.9378], ["La", 0.1966, 0.9069, 0.2305], ["O", 0.6427, 0.3935, 0.1428], ["N", 0.5143, 0.1972, 0.1518], ["O", 0.8769, 0.7133, 0.6361], ["Ta", 0.482, 0.3649, 0.1369], ["O", 0.0719, 0.0024, 0.6822], ["O", 0.0153, 0.9556, 0.3132], ["Ta", 0.8791, 0.041, 0.2297], ["N", 0.4035, 0.9844, 0.1885], ["O", 0.2277, 0.957, 0.5125], ["N", 0.7758, 0.9243, 0.3107], ["O", 0.178, 0.2314, 0.4113], ["N", 0.1479, 0.7415, 0.3742], ["La", 0.5408, 0.6042, 0.9078], ["N", 0.5381, 0.6642, 0.1133], ["N", 0.4294, 0.838, 0.9364], ["La", 0.0511, 0.0152, 0.9373], ["O", 0.595, 0.0828, 0.3747], ["O", 0.4647, 0.4794, 0.2597], ["Ta", 0.2128, 0.7887, 0.5203], ["O", 0.5534, 0.5919, 0.4593], ["O", 0.6287, 0.941, 0.8742], ["Ta", 0.3563, 0.1167, 0.1036], ["O", 0.3569, 0.3596, 0.5313]]}, "run_times": ["r²SCAN and HSE06 on the channel's crystal in our DFT code (8 atoms): 8 s on 16 vCPUs (Intel Xeon).", "melt, quench and vibrations of the glass with PET-MAD, 6 runs (93 atoms): 673 to 1,514 s each on 4 vCPUs (AMD EPYC, Intel Xeon).", "r²SCAN relaxation of the glass in our DFT code, 6 runs (93 atoms): 233 to 948 s each on 16 vCPUs (Intel Xeon).", "levels of the glass in our DFT code, once with HSE06 and twice with dielectric-dependent PBE0, 6 runs (93 atoms): 423 to 927 s each on 16 vCPUs (Intel Xeon).", "melt and quench of the insulator on the channel with PET-MAD, 10 runs (271 atoms): 993 to 2,870 s each on 16 vCPUs (AMD EPYC).", "r²SCAN relaxation of the stack in our DFT code, 10 runs (367 atoms): 257 to 875 s each on 16 vCPUs (Intel Xeon)."]}